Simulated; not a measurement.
{"formula": "NpNiSi3", "space_group": "I4mm", "property": "magnetic ground state among collinear orders", "method": {"name": "r²SCAN", "program": "dft", "known_error": "On compounds of Ce, Yb and the actinides in our tests, it told rightly whether a magnet has a net moment or is an antiferromagnet in 29 of 41, and gave moments to 30 of 43 that have no magnetic order."}, "notes": ["The moments are spins alone, and a site's is that within a sphere whose radius is about 0.4 of its atom's shortest bond.", "A label such as Si1 counts that element's sites, in the structure's order.", "The values with spin–orbit coupling rest on a further run, with no atom moved and the spins started along c. All the others leave it out. A small change in an actinide's spin doesn't show that the coupling matters little.", "The polarisation is averaged over about 0.1 eV.", "A partly filled 5f shell has several states in r²SCAN, and a calculation can end in one that is up to 0.1 eV per atom above the lowest, with another gap and another ranking of the magnetic orders. In our tests, r²SCAN's volumes for metals with moments on uranium, plutonium or americium ran from 6% too small to 15% too large.", "The moments on neptunium are the spins alone, without the orbital moment, which opposes the spin and is usually as large or larger. The real moments on neptunium, and their order, may be quite different, and in many such metals they vanish.", "DFT can miss strong correlation in the 5f bands of neptunium, so the real states at the Fermi level may be quite different.", "r²SCAN can give a metal moments that are too large, or that the real one lacks, and can choose the wrong order."], "caution": "Some of these results are doubtful; see the notes after them.", "values": {"magnetic_order": "ferromagnetic", "kind_of_order_is_decided_in_this_method": false, "net_moment_μB_per_formula_unit": 3.92, "magnetisation_T": 0.58, "site_moments_μB": {"Np": 3.59, "Ni": 0.06, "Si1": -0.03, "Si2": -0.03}, "spin_polarisation_at_fermi_level_percent": 45, "with_spin_orbit": {"sizes_of_spin_moments_μB": {"Np": 3.39}, "net_spin_moment_μB_per_formula_unit": 3.68}, "without_it_on_the_same_k_points": {"sizes_of_spin_moments_μB": {"Np": 3.56}, "net_spin_moment_μB_per_formula_unit": 3.83}, "list_of_orders_from_another_structure_or_filling": [{"order": "spins opposed in half of the Np–Np pairs at 4.08 Å and half at 5.51 Å", "energy_meV_per_magnetic_atom": -206}, {"order": "spins opposed in all of the Np–Np pairs at 4.08 Å and half at 5.51 Å", "energy_meV_per_magnetic_atom": -124}, {"order": "parallel spins", "energy_meV_per_magnetic_atom": 0}, {"order": "spins opposed in none of the Np–Np pairs at 4.08 Å and all at 5.51 Å", "energy_meV_per_magnetic_atom": 59}]}, "structure": {"cell": {"a": 4.115, "c": 9.321}, "sites": [["Np", "2a", 0, 0, 0], ["Ni", "2a", 0, 0, 0.3464], ["Si", "2a", 0, 0, 0.5875], ["Si", "4b", 0, 0.5, 0.2422]], "relaxed_in": "r²SCAN", "starting_structure": "a calculated one from the Open Quantum Materials Database"}, "ground_state": {"method": "r²SCAN", "program": "dft", "energy_above_hull_meV_per_atom": 5}, "notes_on_the_results": {"notes": ["By their coarse meshes of k-points, the list's energies can be several meV off.", "The magnetic order is undecided, since an order that lay near or below parallel spins in rougher runs has no final run on this structure. The values are for the lowest that has one.", "This is the lowest state found from four collinear starts. The list's distances and energies, per Np, are from rougher runs with fewer k-points, on the structure to which parallel spins first relaxed. With the two compared states relaxed and with the full k-points, the best other state lies 37 meV per Np higher.", "Parallel spins gain 254 meV per Np by a distortion that changes the crystal's symmetry, to which an opposed order led. Much of that gain may come from another filling of the f orbitals, and not from the atoms' moves.", "A distortion to a lower symmetry strains the crystal by up to 0.3% and shifts atoms by up to 0.03 Å, which is averaged out in the structure that is given.", "Another order, which lay 124 meV per Np below parallel spins in the rougher runs, has no final run on this state's structure. So their lead may be smaller.", "The list is from before parallel spins gained 254 meV per Np, so its differences hold much of that gain, and aren't couplings of the spins."]}}